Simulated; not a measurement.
{"formula": "Tl2CuCl2F2", "space_group": "Cmce", "property": "magnetic ordering temperature, exchange couplings and magnons", "method": {"name": "r²SCAN+U+rVV10 (U = 3 eV on Cu) fit to collinear orders' energies, with a classical Monte Carlo", "program": "The DFT code and UppASD 6.0.2", "known_error": "Our tests had too few crystals with such spins to give its error."}, "notes": ["The couplings are from the energies of collinear orders, with the relaxed crystal held. 15 runs were made, in cells of up to 28 atoms. The k-meshes have 16 to 36 points.", "The magnons are from linear spin-wave theory without anisotropy.", "Without a U, this fit gave KCuF₃ five times its measured temperature, so with spins on Cu its temperatures may be far too high.", "The Curie–Weiss temperature is much rougher than an ordering temperature, and can have the wrong sign where couplings compete.", "A coupling's neighbours are the number of such pairs that an atom of its first site has, on average.", "With the same couplings, quantum spins S would have mean-field and Curie–Weiss temperatures (S + 1)/S times as large as these classical ones.", "With a U the couplings and magnons may still be too strong. Classical spins order too low, which can hide that in the temperature.", "The values leave out spin–orbit coupling.", "The remaining notes are on the crystal's structure and ground state.", "In our tests on five chlorides and bromides, the gap in r²SCAN with a U was up to 1.5 eV too narrow. We have tested no fluoride, whose gap may be several eV too narrow.", "r²SCAN+U+rVV10 can choose the wrong magnetic order, or give one to a crystal that really has none.", "Where Cu is beyond divalent, the gap and the moments can be false: r²SCAN with a U gave both to LaCuO₃, whose films are paramagnetic metals (Wang et al., arXiv:2504.07369, 2025)."], "values": {"neel_temperature_K": 14, "mean_field_temperature_K": 20, "curie_weiss_temperature_K": 11, "model_keeps_the_order": true, "magnon_bandwidth_meV": 19, "fastest_magnon_speed_km_per_s": 2.5, "slowest_magnon_speed_km_per_s": 2.0, "mean_spins_with_what_they_induce_μB": {"Cu": 1.0}, "chief_couplings": [{"pair": "Cu–Cu", "distance_Å": 4.47, "neighbours": 4, "spins": "parallel", "J_meV": 1.06}, {"pair": "Cu–Cu", "distance_Å": 6.32, "neighbours": 2, "spins": "parallel", "J_meV": -0.04}, {"pair": "Cu–Cu", "distance_Å": 6.32, "neighbours": 2, "spins": "parallel", "J_meV": -0.02}, {"pair": "Cu–Cu", "distance_Å": 8.04, "neighbours": 8, "spins": "opposed", "J_meV": -0.14}, {"pair": "Cu–Cu", "distance_Å": 8.94, "neighbours": 2, "spins": "parallel", "J_meV": -0.06}]}, "structure": {"cell": {"a": 14.795, "b": 6.323, "c": 6.323}, "sites": [["Tl", "8d", 0.3753, 0, 0], ["Cu", "4a", 0, 0, 0], ["Cl", "8d", 0.1566, 0, 0], ["F", "8f", 0, 0.212, 0.212]], "relaxed_in": "r²SCAN+U+rVV10 (U = 3 eV on Cu)", "starting_structure": "a calculated one, made by putting other elements into a structure from the Materials Project or the Crystallography Open Database and relaxing it with the learned potential PET-OMat"}, "ground_state": {"method": "r²SCAN+U+rVV10", "program": "dft", "energy_above_hull_meV_per_atom": 5, "magnetic_order": "antiferromagnetic"}, "notes_on_the_results": {"notes": ["They are fitted to E = −Σ J e·e over pairs of unit vectors, so a positive J favours parallel spins. There are 6 couplings, out to 8.9 Å, which take in those of longer bonds. The fit has no separate term for one bond within that reach, at 8.94 Å, so its coupling is either missing or taken in by others. The fit misses the energies by 0.01 meV per spin, where those energies span 4.8 meV per spin.", "All of one atom's couplings add up to: Cu +5.12 meV. In such a sum each counts as positive where it favours this order. In the model, parallel spins lie 1.1 meV per spin above this order, with the structure held.", "In the model this order is stable against every small turn, so no spiral, canting or other order lies lower."]}, "run_times": {"this_property": ["r²SCAN+U+rVV10 single point, 13 runs (28 atoms, spin-polarised): from 11 s to 39 s (both of those: 18 k-points) on 16 vCPUs, summing to 4.3 min.", "r²SCAN+U+rVV10 single point, 2 runs (14 atoms, 36 k-points, spin-polarised): 40 to 44 s each on 4 vCPUs (Intel Xeon).", "UppASD, classical Heisenberg Monte Carlo temperature scan with the model's ground state and spin waves (4 spins and 36 couplings per cell, supercells of some thousands of spins): 24 s on 16 vCPUs (AMD EPYC).", "Together these used 81 vCPU-minutes."]}}